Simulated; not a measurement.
{"property": "capture of carriers at a defect's level", "host": "β-Ga₂O₃", "formula": "Ga2O3", "space_group": "C2/m", "defect": "Ni on a site of Ga", "symbol": "Ni_Ga", "level": "(0/-1)", "lies_on": "site 2 of Ga's 2 kinds (6 O at a mean 2.00 Å in the crystal)", "series": ["Capture at the levels of Ni_Ga in β-Ga₂O₃", "Capture at the (0/-1) level of Ni_Ga in β-Ga₂O₃, alone and with a neighbouring defect", "Capture at the (0/-1) level of defects on a site of Ga in β-Ga₂O₃", "Capture at the (0/-1) level of Ni on a cation's site, in several hosts"], "method": "Every value is calculated by DFT, and not measured, in our plane-wave PAW DFT code. Each is under its method's name: the screened hybrid HSE06; DD-r²SCAN, which is r²SCAN with a share of 1/ε∞ = 0.265 of unscreened exact exchange; the middle-range hybrid HISS; or plain r²SCAN, whose gap is too narrow. The cell has 170 sites, on r²SCAN's lattice, with one mean-value k-point and smooth cutoffs centred on 510 eV (HSE06 and HISS) and 540 eV (DD-r²SCAN and r²SCAN). Each charge's start came from a search of many sites, shapes and spins in r²SCAN and HSE06. HSE06 relaxed those starts. To find two states that a downhill path joins, one charge's structure is then given the other charge and relaxed. Each method relaxed both states at those spins, and followed each along the line through the minima, with closed shells kept unpolarised. Lower electronic states were searched for at both minima's structures, and not at the other points. The points take a looser SCF tolerance than the default, which moved a test's energy by under 0.2 meV. Where the carrier leaves its orbital on the defect, the difference of the two curves is extended as a straight line. Levels have Kumagai and Oba's correction (Phys. Rev. B 89, 195205), and count from that method's own band edges. The ions beyond the cell are added, as a second vibration that a point charge displaces, to the relaxation energies, Huang–Rhys factors, light, barriers and cross-sections. Cross-sections follow Alkauskas, Yan and Van de Walle (Phys. Rev. B 90, 075202), on each method's anharmonic curves. All take HSE06's electron–phonon coupling with the bands within 26 meV of the edge, uncorrected for the cell's charge, and a point charge's Sommerfeld factor at HSE06's harmonic mean mass. That analysis is by our own code. There is no spin–orbit coupling, dispersion term, vibrational entropy or narrowing of the gap by vibrations.", "lab_check": {"result": "This kind missed most of the marks that were set before it was compared with measurements. Only its levels passed. The figures are HSE06's, mostly for Si, Ge and GaN, and no gate oxide or silicon nitride was checked.", "levels": "Passed in HSE06 and DD-r²SCAN, and missed in the other two. 55 of 57 were found, and missed by 0.13 eV on average (10% of the gap), and by up to 0.67. DD-r²SCAN's missed by 0.13, HISS's by 0.18 and r²SCAN's by 0.28. Differences within a host missed by 0.14 eV, which is 90% of their mean size, though those over 0.2 eV had the right sign in 93% of pairs. The only three in oxides (Ga₂O₃ and ZnO) were all about 0.4 eV too shallow (34 to 71% of their depth). HSE06's gaps of GaN and AlN are 8% too narrow, and the other hybrids' 5 to 16% too wide. Oxides' gaps may be further off.", "relaxation_energies": "Missed. 20 were too large by 0.17 eV on average (53% of the measured mean), as an offset and not a factor, and the other hybrids' were larger still. In GaN about 0.07 eV of that comes from how the measured ones are defined. Changes within a host were good to 28%, and those over 0.1 eV had the right sign in 96% of pairs. Ten phonon energies were 37% too low, largely as they leave out the ions beyond the cell.", "light": "Missed. All 16 energies were too low, by 0.45 eV on average (17%; DD-r²SCAN's missed by 12% and HISS's by 11%) and by up to 1.3 in ZnO, though changes over 0.2 eV within a host all had the right sign. Ten widths in GaN were within 11% on average, but their order was unreliable.", "cross_sections": "Missed badly. 30 of 44 got a value. The 16 that release under three times their relaxation energy were off by a median factor of 10, and by up to 10⁵. The other 14 were off by a median factor of about 6,000, and by up to 10¹⁰ or more, nearly all too low, as were all 7 at attractive centres.", "barriers": "Missed. The cross-sections' own had a value for only 11, which missed by 0.02 eV on average, or as much as their size. Of the 16 classical barriers on the curves, 8 were under 0.1 eV, and the rest were 0.12 to 2.3 eV. So a high barrier or a small cross-section here doesn't show that the real capture is slow."}, "known_error": "A random sample, of 69 levels of 25 defects, was repeated in HSE06 in a cell about twice as large, at one k-point. In gaps over 2 eV the levels moved by 0.3% of the gap on average, the relaxation energies by 1.5% of their mean and the barriers by 5% of theirs. In narrower gaps those were 1.3%, 7% and 27%, the last mostly in a few cases. Cross-sections typically moved under twofold, but at worst by over 10⁵ (in Ge). By the later, fuller set of those repeats, about one in nine distances between the minima, and one in seven Huang–Rhys factors, moved by 10% or more. Searching 26 crossings in all coordinates changed their barriers by about 20% of their mean, and lowered 5 by over 0.1 eV. In a small cell, VASP's HSE06 repeated 172 sums of the two relaxation energies to 0.3% of their mean in the wider gaps, and to 0.5% in the narrower. In one more it ended in another electronic state, and was 55% higher. A barrier that rests on an extended curve is rough. Searching 47 defects again, with three times the random moves, found a state that was over 0.1 eV lower at 5 of their 154 stable charges (3%), all in oxides.", "definitions": "Q is the mass-weighted distance along the straight line from the higher charge's minimum (x = 0) to the lower's (x = 1). A charge's relaxation energy is its energy at the other's structure above its own minimum. Its phonon energy is from the cell's curvature along Q about that minimum, and its Huang–Rhys factor counts the phonons in its relaxation. A barrier on the curves is the least classical energy at which the two states meet, with the carrier at its band's edge. Tunnelling or a crossing off the line can make a real activation energy far lower, and a repulsive centre's field adds to it. Marcus's is (released − λ)²/4λ, for the mean relaxation energy λ, where the two are within twofold. A capture is inverted if it releases more than the final charge's relaxation energy. Light's energies are vertical ones, between the level and that band's edge. They're given where they lie in the gap and both charges keep the carrier on the defect, and don't show that it glows. A width is at half height, for a Gaussian. It takes one vibration along the line for all those in the cell, and so is narrower than they would give wherever soft and stiff ones both take part. A cross-section is for direct capture by many phonons alone, into one final structure, and is the coefficient over √(3kT/m), with the density-of-states mass. It leaves out capture through excited or hydrogen-like states, other vibrations, Auger capture and light, so a real one can be far larger. The carrier is taken to be in its band, though many oxides trap holes by themselves. A host's atom between the sites, with an empty site beside it, has sometimes just swung aside by about 1 Å, with its bonds whole. A small v is a vacancy.", "notes_with_values_in_HSE06_unless_they_name_another_method": ["In this host HSE06 traps a hole with no defect, about 0.24 eV from its band's edge. So a defect binds one only by as much as its level is deeper than that.", "Some of these results are doubtful; see the notes after them."], "band_gap_eV": {"HSE06": 4.21, "DD-r²SCAN": 5.54, "HISS": 5.39, "r²SCAN": 3.02}, "level_above_valence_band_eV": {"HSE06": 1.77, "DD-r²SCAN": 2.02, "HISS": 2.04, "r²SCAN": 1.41}, "distance_between_the_minima_u½Å": {"HSE06": 1.94, "DD-r²SCAN": 1.97, "HISS": 2.06, "r²SCAN": 1.72}, "longest_move_of_an_atom_Å": {"HSE06": 0.17, "DD-r²SCAN": 0.17, "HISS": 0.18, "r²SCAN": 0.17}, "part_of_each_relaxation_energy_from_ions_beyond_the_cell_eV": 0.3, "states": [{"charge": 0, "net_spin_μB": 1, "structure_in_HSE06": "One Ni lies on a 6-fold site of Ga, with 6 O at 1.89 to 2.12 Å.", "relaxation_energy_eV": {"HSE06": 1.1, "DD-r²SCAN": 1.09, "HISS": 1.24, "r²SCAN": 0.92}, "phonon_energy_meV": {"HSE06": 46, "DD-r²SCAN": 46, "HISS": 48, "r²SCAN": 45}, "Huang_Rhys_factor": {"HSE06": 21.0, "DD-r²SCAN": 21.0, "HISS": 23.0, "r²SCAN": 17.0}}, {"charge": -1, "net_spin_μB": 2, "structure_in_HSE06": "One Ni lies on a 6-fold site of Ga, with 6 O at 2.01 to 2.13 Å.", "relaxation_energy_eV": {"HSE06": 1.2, "DD-r²SCAN": 1.26, "HISS": 1.36, "r²SCAN": 0.99}, "phonon_energy_meV": {"HSE06": 43, "DD-r²SCAN": 43, "HISS": 43, "r²SCAN": 43}, "Huang_Rhys_factor": {"HSE06": 25.0, "DD-r²SCAN": 26.0, "HISS": 28.0, "r²SCAN": 20.0}}], "electron_capture": {"reaction": "Ni_Ga(0) + e⁻ → Ni_Ga(-1)", "centre": "neutral", "energy_released_eV": {"HSE06": 2.44, "DD-r²SCAN": 3.52, "HISS": 3.35, "r²SCAN": 1.61}, "barrier_on_the_curves_eV": {"r²SCAN": 0.09}, "Marcus's_barrier_eV": {"HSE06": 0.36, "DD-r²SCAN": 1.17, "HISS": 0.81, "r²SCAN": 0.11}, "emitted_light_eV": {"HSE06": 1.24, "DD-r²SCAN": 2.26, "HISS": 1.99, "r²SCAN": 0.62}, "its_width_at_0_K_eV": {"HSE06": 0.61, "DD-r²SCAN": 0.63, "HISS": 0.65}, "absorbed_light_that_frees_the_carrier_eV": {"HSE06": 3.54, "DD-r²SCAN": 4.61, "HISS": 4.59, "r²SCAN": 2.53}, "doubts_on_the_cross_section": "The coupling is that of one of several orbitals of nearly the same energy, so the carrier's own may differ. With the coupling at Ni_Ga(0) instead, HSE06 gives 1.5e-20 cm².", "direct_multiphonon_cross_section_at_300_K_cm²": {"HSE06": 3.1e-19, "DD-r²SCAN": 1.6e-24, "HISS": 1.2e-22, "r²SCAN": 3.2e-17}, "its_range_among_the_hybrids_in_decades": 5.3, "in_HSE06": {"coupling_eV_per_u½Å": 0.0087, "coupling_taken_at": "Ni_Ga(-1)", "Sommerfeld_factor_at_300_K": 1.0, "coefficient_at_300_K_cm³_per_s": 7e-12, "cross_section_cm²": {"150 K": 1.4e-19, "450 K": 8.3e-19}, "its_activation_energy_near_300_K_eV": 0.05}}, "hole_capture": {"reaction": "Ni_Ga(-1) + h⁺ → Ni_Ga(0)", "centre": "attractive", "energy_released_eV": {"HSE06": 1.77, "DD-r²SCAN": 2.02, "HISS": 2.04, "r²SCAN": 1.41}, "barrier_rests_on_an_extended_curve_in": "HSE06, DD-r²SCAN, HISS and r²SCAN", "barrier_on_the_curves_eV": {"r²SCAN": 0.08}, "Marcus's_barrier_eV": {"HSE06": 0.08, "DD-r²SCAN": 0.15, "HISS": 0.1, "r²SCAN": 0.05}, "emitted_light_eV": {"HSE06": 0.67, "DD-r²SCAN": 0.93, "HISS": 0.8, "r²SCAN": 0.49}, "its_width_at_0_K_eV": {"HSE06": 0.52, "DD-r²SCAN": 0.51, "HISS": 0.54}, "absorbed_light_that_frees_the_carrier_eV": {"HSE06": 2.97, "DD-r²SCAN": 3.28, "HISS": 3.4, "r²SCAN": 2.4}, "doubts_on_the_cross_section": "An attractive centre often captures much faster through its hydrogen-like states.", "direct_multiphonon_cross_section_at_300_K_cm²": {"HSE06": 3.8e-15, "DD-r²SCAN": 3.1e-16, "HISS": 1.8e-15, "r²SCAN": 9.7e-15}, "its_range_among_the_hybrids_in_decades": 1.1, "in_HSE06": {"coupling_eV_per_u½Å": 0.011, "coupling_taken_at": "Ni_Ga(0)", "Sommerfeld_factor_at_300_K": 28.0, "coefficient_at_300_K_cm³_per_s": 2.3e-08, "cross_section_cm²": {"150 K": 4.5e-15, "450 K": 4.4e-15}, "its_activation_energy_near_300_K_eV": 0.0}}, "agreement_between_methods": {"the_level_lies": {"in the gap's lower half": "HSE06, DD-r²SCAN, HISS and r²SCAN"}, "the_lower_barrier_on_the_curves_is": {"the hole's": "HSE06, DD-r²SCAN and HISS", "neither, within 0.05 eV or both too high": "r²SCAN"}, "the_electron's_capture_is": {"inverted": "HSE06, DD-r²SCAN, HISS and r²SCAN"}, "the_hole's_capture_is": {"inverted": "HSE06, DD-r²SCAN, HISS and r²SCAN"}, "range_of_λ_among_the_hybrids_as_percent_of_its_mean": 12}, "atoms_in_HSE06": {"orbital_that_takes_the_carrier": "By Löwdin's projections at x = 0.5 and one k-point, which can make like atoms differ, it has 47% on Ni1 (mostly d), 14% on O2 (mostly p), 12% on O3 (mostly p), 11% on O1 (mostly p) and 8% on O4 (mostly p), and 1% on the half of the atoms that is furthest from the defect.", "bonds_and_near_distances_that_change_most_Å_from_0_to_-1": ["O2–Ni1 1.891 → 2.062", "O4–Ni1 1.964 → 2.132", "O3–Ni1 1.908 → 2.037", "O1–Ni1 1.888 → 2.007", "O2–Ga2 2.128 → 2.029", "Ga1–O4 2.123 → 2.031"], "columns": "atom | place at x = 0, in Å from the defect's middle | move to x = 1, in Å | moments at x = 0 and 1, in μB | Bader charges likewise", "nearest_atoms": ["Ni1 | 0.00 0.00 0.00 | 0.00 -0.01 -0.03 | 0.89 1.72 | 1.55 1.35", "O1 | -1.84 0.00 -0.40 | -0.12 -0.01 -0.03 | -0.02 0.03 | -1.25 -1.32", "O2 | 1.80 -0.02 0.58 | 0.14 0.01 0.10 | -0.03 0.04 | -1.23 -1.33", "O3 | 0.32 -1.47 -1.17 | 0.08 -0.12 -0.08 | -0.01 0.04 | -1.23 -1.32", "O4 | -0.17 1.46 1.30 | 0.01 0.13 0.07 | 0.00 0.04 | -1.26 -1.33", "O5 | 0.38 1.56 -1.25 | 0.02 0.02 0.00 | 0.09 0.04 | -1.30 -1.32", "O6 | -0.17 -1.60 1.39 | 0.01 -0.01 -0.02 | 0.07 0.04 | -1.32 -1.33", "Ga1 | 0.01 3.03 -0.11 | -0.01 -0.03 0.03 | 0.00 0.00 | 2.04 2.05", "Ga2 | 1.69 -1.55 2.05 | 0.01 0.03 -0.03 | 0.00 0.00 | 2.05 2.05"]}, "curves_in_HSE06": {"columns": "x | Q in u½Å | the cell's energy in eV above its own minimum, of Ni_Ga(0) | of Ni_Ga(-1). Brackets mark a point that the curve leaves out, as one charge's electrons are changing their state there or before it, and a dash one that wasn't obtained.", "points": ["-1.45 | -2.82 | 2.631 | (5.708)", "-1.10 | -2.14 | 1.426 | 4.542", "-0.75 | -1.46 | 0.624 | 3.026", "-0.39 | -0.76 | 0.159 | 1.831", "0.00 | 0.00 | 0.000 | 0.903", "0.25 | 0.49 | 0.058 | 0.494", "0.50 | 0.97 | 0.221 | 0.214", "0.75 | 1.46 | 0.475 | 0.052", "1.00 | 1.94 | 0.800 | 0.000", "1.41 | 2.73 | (1.323) | 0.130", "1.88 | 3.65 | – | 0.584", "2.38 | 4.63 | – | 1.384", "2.93 | 5.69 | – | 2.583"]}, "host_crystal": {"primitive_cell_Å": ["0.0000 3.0398 0.0000", "-1.3888 0.0000 5.6410", "6.1283 -1.5199 0.0022"], "supercell_matrix": [[-2, -2, -1], [-4, 1, 0], [1, -1, -2]], "nearest_image_Å": 12.6, "means_over_directions_in_r²SCAN": {"optical_permittivity": 3.78, "static_permittivity": 11.0, "mean_longitudinal_optical_phonon_meV": 80}, "masses_of_one_band_and_valley_in_HSE06": {"electron": {"density_of_states": 0.27, "harmonic_mean": 0.27}, "hole": {"density_of_states": 3.7, "harmonic_mean": 3.6}}}, "notes_on_the_results": {"notes_with_values_in_HSE06_unless_they_name_another_method": ["At the other charge's structure Ni_Ga(0) has a lower electronic state than the one whose values are given: by 0.10 eV in HSE06 (net spin 3 μB) and 0.13 eV in HISS (net spin 3 μB)."]}, "run_times": ["HSE06 relaxation and search for lower electronic states in our DFT code, 3 runs (170 atoms): 24 to 37 s each on one H200.", "HSE06 in our DFT code: both charges' relaxations, the points of both curves, and the searches for lower electronic states (170 atoms): 308 s on one H200.", "HSE06 relaxation of the perfect supercell, and band edges in the primitive cell, in our DFT code (170 atoms): 19 s on one H200.", "HSE06 electron–phonon couplings with the band edges in our DFT code (170 atoms): 230 s on one H200.", "DD-r²SCAN in our DFT code: both charges' relaxations, the points of both curves, and the searches for lower electronic states (170 atoms): 455 s on one H200.", "DD-r²SCAN relaxation of the perfect supercell, and band edges in the primitive cell, in our DFT code (170 atoms): 17 s on one H200.", "HISS in our DFT code: both charges' relaxations, the points of both curves, and the searches for lower electronic states (170 atoms): 434 s on one H200.", "HISS relaxation of the perfect supercell, and band edges in the primitive cell, in our DFT code (170 atoms): 51 s on one H200.", "r²SCAN in our DFT code: both charges' relaxations, the points of both curves, and the searches for lower electronic states (170 atoms): 890 s on 32 vCPUs (AMD EPYC).", "r²SCAN relaxation of the perfect supercell, and band edges in the primitive cell, in our DFT code (170 atoms): 20 s on 32 vCPUs (AMD EPYC)."]}